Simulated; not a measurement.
{"formula": "Sr3UO6", "space_group": "P2_1/c", "property": "refractive index and optical absorption", "method": {"name": "r²SCAN with spin–orbit coupling, by independent particles, with the shift that would give HSE06's gap without the coupling, and without excitons, local fields or phonons", "program": "dft", "known_error": "In our tests it missed 15 measured gaps of compounds of Tl, Pb or Bi by 0.4 eV on average, mostly too low, and eight refractive indices were 4% too high."}, "notes": ["Each transition is smeared by 0.1 eV, which limits how well an onset is placed.", "The remaining notes are on the crystal's structure and ground state.", "A real form can lie above another if it is made at high pressure or temperature. DFT can also misrank two forms, as r²SCAN puts rutile above anatase, and hcp Co above bcc.", "Where empty 5f levels set the gap, that in r²SCAN can be far narrower than a hybrid functional's, and we haven't tested it against measurement.", "With spin–orbit coupling a gap in r²SCAN is usually too narrow, so it needn't be nearer the real one than the gap without."], "caution": "Some of these results are doubtful; see the notes after them.", "structure": {"cell": {"a": 6.007, "b": 6.24, "c": 10.473, "beta": 124.58}, "sites": [["Sr", "2a", 0, 0, 0], ["Sr", "4e", 0.2284, 0.0508, 0.7437], ["U", "2d", 0.5, 0, 0.5], ["O", "4e", 0.1675, 0.1767, 0.4491], ["O", "4e", 0.2499, 0.7265, 0.4239], ["O", "4e", 0.3935, 0.0613, 0.275]], "relaxed_in": "r²SCAN", "starting_structure": "a calculated one from the Materials Project"}, "values": {"refractive_index_at_long_wavelengths": 1.89, "electronic_permittivity": 3.57, "refractive_index_at_589_nm": 1.93, "refractive_index_at_589_nm_by_polarisation": {"at 19° from c": 1.91, "along b": 1.93, "at 15° from a": 1.94}, "birefringence_at_long_wavelengths": 0.024, "birefringence_at_589_nm": 0.025, "abbe_number": 35, "onset_of_direct_absorption_at_1_per_μm_eV": 4.01, "onset_above_band_gap_eV": 0.18, "onset_of_direct_absorption_at_10_per_μm_eV": 5.45, "direct_absorption_at_589_nm_per_μm": 0, "efficiency_of_an_ideal_solar_cell_0.5_μm_thick_by_direct_absorption_percent": 0.0}, "ground_state": {"method": "r²SCAN", "program": "dft", "energy_above_hull_meV_per_atom": 6, "magnetic_order": "none"}, "notes_on_the_results": {"notes": ["Every transition is moved up by 1.67 eV, which without the coupling would make the least direct gap 4.17 eV, as in HSE06. The coupling narrows r²SCAN's least direct gap by 0.30 eV, to 2.20 eV, which the shift makes 3.87 eV. It narrows r²SCAN's band gap by 0.31 eV, and the same change turns the 4.13 eV in HSE06 into 3.82 eV.", "Some polarisation reaches 1 per μm at 3.98 eV, and at 4.14 eV all of them do, a spread of 0.16 eV. The first polarisation lies at 9° from a and the last at 50° from c, 84° apart.", "Up to 11 eV, the mean ε₂, smoothed by 0.1 eV, has peaks of 3.1 at 5.8 eV, 2.3 at 7.0 eV, 4.9 at 8.0 eV and 4.4 at 9.2 eV.", "Without the coupling, by the same functional and shift, absorption would reach 1 per μm at 4.93 eV, which is 0.80 eV above its band gap of 4.13 eV; the spread between polarisations would be 0.68 eV; the index at 589 nm would be 1.93; the Abbe number would be 35.4; a film's efficiency would be 0.0%.", "With an empty 5f shell, the real absorption can begin far under HSE06's gap. UO₃'s begins about 1 eV under it (Wei et al., Chem. Sci. 16, 6744, 2025), and uranyl salts absorb from 2.5 eV (Skrodzki et al., Sci. Rep. 8, 11629, 2018), though our HSE06 gives UO₂F₂ a gap of 5.0 eV. r²SCAN misplaces the f levels of uranium, so the transitions from or to them are unreliable.", "The remaining notes are on the crystal's structure and ground state.", "The crystal's relaxation began in space group P2_1 with 20 atoms in the primitive cell, and ended within 0.03 Å of the higher symmetry of space group P2_1/c.", "The crystal lies 6 meV per atom above another structure of this formula, one built by analogy with a form of Ca₃UO₆, in space group R-3."]}, "run_times": {"this_property": ["r²SCAN single point (20 atoms, 36 k-points): 16 s on 4 vCPUs (AMD EPYC).", "r²SCAN single point (20 atoms, 120 k-points): 11 s on 16 vCPUs (AMD EPYC).", "HSE06 single point with band energies (20 atoms, 36 k-points, bands at 6 k-points): 2.9 min on 16 vCPUs (AMD EPYC).", "r²SCAN+SOC single point with band energies (20 atoms, 36 k-points, with a search for the band edges over many further k-points): 23 s on 16 vCPUs (AMD EPYC).", "r²SCAN+SOC single point with independent-particle optics (20 atoms, 96 k-points, 768-point k-mesh for the optics, 242 empty bands): 40 min on 32 vCPUs (AMD EPYC).", "r²SCAN single point with independent-particle optics (20 atoms, 96 k-points, 768-point k-mesh for the optics, 201 bands): 88 s on 16 vCPUs (AMD EPYC).", "r²SCAN single point with independent-particle optics (20 atoms, 60 k-points, 201 bands, k·p interpolation between the k-points): 1.9 min on 4 vCPUs (AMD EPYC).", "Together these used 23 vCPU-hours."]}}